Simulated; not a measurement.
{"what": "The passage of one Sr atom through monolayer 1H-MoS₂ with one Mo vacancy.", "series": ["Metals through monolayer 1H-MoS₂ with one Mo vacancy (the metal changes)", "Sr through openings in monolayer 1H-MoS₂ (the opening changes)", "Sr through sheets with one metal vacancy (the sheet changes)"], "method": "Plane-wave PAW DFT in our DFT code, with a smooth cutoff about 450 eV, Gaussian smearing of 0.01 eV, a dipole correction and a search for lower electronic states at each minimum and top. Structures, and every value that names no other method, are from r²SCAN+rVV10 on Γ alone, at its own lattice constant. The values of HSE06+rVV10, rev-vdW-DF2, RPBE are single points at those structures, and not their own minima or saddles. HSE06's rVV10 has our DFT code's own fitted damping. RPBE has no dispersion. Each value under energies includes the change that r²SCAN+rVV10 gave on a Γ-centred 3×3 k-mesh. The periodic cell is neutral, with one guest, and the sheet free-standing, with no substrate, metal film or field. Energies are static, with no zero-point or thermal terms, and with collinear spin and no spin–orbit coupling.", "search": "The learned potential PET-MAD-S 1.6 proposed the structures: it dropped the atom on up to ten spots of each face (or of one, where they're alike) and put it at 16 random places in the sheet, all within 2.4 Å of the defect's middle, and relaxed 3 ways through, of which 1 had its minima relaxed in DFT. The minima and tops given here were then relaxed in r²SCAN+rVV10, with every atom free and the cell fixed, the tops by a climbing elastic band. The atom was also dropped into the widest channel in r²SCAN+rVV10 itself. The path is the lowest over all those hops, which may be joined through copies by symmetry. Hops that looked far lower than the highest weren't climbed. No path was tried on which the atom stays behind in place of one of the sheet's, so a lower route may exist. The landings and the path were chosen on the coarser k-mesh. In choosing the deepest minimum, one more within 0.15 eV of the lowest was also compared on the finer one.", "lab_check": "The barriers are unchecked, as we found no measured one for a metal's passage through a known opening. Against related measurements, mostly on supported sheets or bulk crystals, r²SCAN+rVV10 missed two of our marks. Taking a top under the free atom's energy plus 0.3 eV as passable, it gave 4 of 5 reported outcomes (3 of them inferred with DFT's help), but not the only one that was blocked, Au at bilayer silica. For K on graphene it gave a binding 46% (0.46 eV) stronger, and a height just over 7% lower, than those on graphite, against marks of 25% and 7%. It met our marks on 6 bond lengths in graphene's holes (1.2% off on average; 4 are EXAFS fits of N-doped carbon powders) and on adatoms' sites and magnetism (5 of 6 right, but not Co's site).", "known_errors": "The search can miss a lower path or minimum. A second one, with other random starts and twice the effort, moved 5 of 58 random cases' barriers by over 0.1 eV: one down by 0.4 eV (53%), and four up by 8 to 14%. Another learned potential led DFT to a barrier over 0.1 eV lower in 2 of 27 (by 4 to 5%), and to such a deeper minimum in 1 of 28 (by 7% of its binding). Cells about twice as large moved 10 barriers by 0.05 eV on average (1.5% of their mean, but 45% of the smallest), and their binding energies by up to 7%, though the cases that depend most on the k-mesh weren't among them. In 4 cases VASP, on the same structures, differed by up to 0.02 eV in the barrier (at most 8%) and up to 0.13 eV in the binding energy (29% of that one).", "definitions": "A minimum counts if the guest has pulled none of the sheet's atoms from its place and lies within 3.2 Å of the defect's axis, or else only where no other was found. A landing is the lowest such one that an atom dropped from that side relaxed into, which can lie within the sheet, or at which the proposed paths stopped at over 2.1 Å from the middle on that side, if the way from there has the same top. A barrier is the path's top over that landing, so it leaves out the energy to get away again afterwards. The binding energy is the free atom's and the empty sheet's, less that of the deepest minimum that counts, which needn't lie on the path. A height is over the sheet's middle plane, as that lies about the atom. The solid metal is fcc Sr.", "empty_sheet": {"cell": "Mo26S54", "unstrained_lattice_constant_A": 3.172, "faces_are_alike": true, "widest_straight_channel_radius_to_the_nuclei_A": 1.92, "cell_moment_muB": {"r²SCAN+rVV10": 0.0, "HSE06+rVV10": 0.0, "rev-vdW-DF2": 0.0, "RPBE": 0.0}, "highest_filled_and_lowest_empty_level_from_the_upper_vacuum_eV": {"r²SCAN+rVV10": [-5.96, -5.46], "HSE06+rVV10": [-6.27, -5.38]}, "about": "This is the lowest form that was found from starts near the plain cut. One whose atoms have hopped to other sites could be lower.", "largest_move_as_the_opening_relaxed_A": 0.09}, "free_atom_moment_muB": {"r²SCAN+rVV10": 0.0, "HSE06+rVV10": 0.0, "rev-vdW-DF2": 0.0, "RPBE": 0.0}, "outcome": "In r²SCAN+rVV10 the opening holds the atom 3.7 eV more tightly than the perfect sheet does, so getting away costs more than passing.", "energies": {"barrier_from_above_eV": {"r²SCAN+rVV10": 1.13, "HSE06+rVV10": 0.88, "rev-vdW-DF2": 1.0, "RPBE": 1.1}, "binding_energy_eV": {"r²SCAN+rVV10": 5.44, "HSE06+rVV10": 5.58, "rev-vdW-DF2": 4.66, "RPBE": 4.1}, "top_over_the_free_atom_eV": {"r²SCAN+rVV10": -4.3, "HSE06+rVV10": -4.7, "rev-vdW-DF2": -3.67, "RPBE": -3.0}, "deepest_minimum_over_the_solid_metal_eV": {"r²SCAN+rVV10": -3.46}, "top_over_the_solid_metal_eV": {"r²SCAN+rVV10": -2.32}, "deepest_minimum_over_an_adatom_on_the_perfect_sheet_eV": {"r²SCAN+rVV10": -3.68, "HSE06+rVV10": -4.0, "rev-vdW-DF2": -3.36, "RPBE": -3.4}, "top_over_an_adatom_on_the_perfect_sheet_eV": {"r²SCAN+rVV10": -2.55, "HSE06+rVV10": -3.12, "rev-vdW-DF2": -2.37, "RPBE": -2.3}}, "agreement": {"barrier_from_above": "The 4 functionals span 0.25 eV (22% of r²SCAN+rVV10's value), and agree on the sign.", "binding_energy": "The 4 functionals span 1.48 eV (27% of r²SCAN+rVV10's value), and agree on the sign.", "top_over_the_free_atom": "The 4 functionals span 1.70 eV (40% of r²SCAN+rVV10's value), and agree on the sign."}, "rates": {"about": "log₁₀ of the passages a second of an atom at the upper landing, by Arrhenius's law with an assumed, and not calculated, attempt frequency of 10¹³ per second. It leaves out getting away on the far side, and the atom's leaving by easier ways.", "at_100_C": {"r²SCAN+rVV10": -2.3, "HSE06+rVV10": 1.1, "rev-vdW-DF2": -0.5, "RPBE": -1.9, "spread_in_decades": 3.4}, "at_400_C": {"r²SCAN+rVV10": 4.5, "HSE06+rVV10": 6.4, "rev-vdW-DF2": 5.5, "RPBE": 4.8, "spread_in_decades": 1.9}}, "landing_from_above": {"height_A": 3.31, "nearest_neighbours_A": {"S": [2.71, 2.71, 2.71]}, "guest_hirshfeld_moment_muB": 0.0, "guest_bader_charge_e": 1.56, "largest_move_of_a_sheet_atom_A": 0.3, "cell_moment_muB": {"r²SCAN+rVV10": 0.0, "HSE06+rVV10": 0.0, "rev-vdW-DF2": 0.0, "RPBE": 0.0}, "highest_filled_and_lowest_empty_level_from_the_upper_vacuum_eV": {"r²SCAN+rVV10": [-4.54, -4.16], "HSE06+rVV10": [-4.85, -4.01]}}, "top_of_the_path": {"height_A": 1.92, "nearest_neighbours_A": {"S": [2.61, 2.61, 2.62]}, "guest_hirshfeld_moment_muB": 0.0, "guest_bader_charge_e": 1.5, "largest_move_of_a_sheet_atom_A": 0.88, "cell_moment_muB": {"r²SCAN+rVV10": 0.0, "HSE06+rVV10": 0.0, "rev-vdW-DF2": 0.0, "RPBE": 0.0}, "highest_filled_and_lowest_empty_level_from_the_upper_vacuum_eV": {"r²SCAN+rVV10": [-5.29, -4.93], "HSE06+rVV10": [-5.58, -4.78]}, "energy_of_bending_the_sheet_alone_eV": 2.38}, "path": {"about": "From above to below, in r²SCAN+rVV10, without the finer mesh. Energies count from the landing from above, and the images' include the smearing's entropy.", "steps": [{"minimum_eV": 0.0, "height_A": 3.31, "nearest_neighbours_A": {"S": [2.71, 2.71, 2.71]}}, {"hop": "climbed", "top_eV": 1.15, "images_height_A": [3.31, 2.9, 1.92, 1.17, 0.69, 0.37, 0.0], "images_eV": [0.0, 0.39, 1.15, 0.77, 0.23, 0.12, 0.12], "images_cell_moment_muB": [0.0, 0.0, 0.0, 0.0, 2.0, 2.0, 2.0]}, {"minimum_eV": 0.12, "height_A": 0.0, "nearest_neighbours_A": {"S": [2.73, 2.73, 2.73, 2.73, 2.73, 2.73], "Mo": [3.33, 3.33, 3.33, 3.33, 3.34, 3.34]}}, {"hop": "a copy of another by symmetry", "top_eV": 1.15, "images_height_A": [-0.0, -0.37, -0.69, -1.17, -1.92, -2.9, -3.31], "images_eV": [0.12, 0.12, 0.23, 0.77, 1.15, 0.39, 0.0], "images_cell_moment_muB": [2.0, 2.0, 2.0, 0.0, 0.0, 0.0, 0.0]}, {"minimum_eV": 0.0, "height_A": -3.31, "nearest_neighbours_A": {"S": [2.71, 2.71, 2.71]}}], "crosses_this_far_from_the_axis_A": 0.0}, "structures": {"about": "Cartesian positions in Å, from r²SCAN+rVV10, of the guest and of 24 of the sheet's atoms about its way.", "cell": [[14.276, 8.242, 0.0], [-14.276, 8.242, 0.0], [0.0, 0.0, 17.0]], "empty": ["Mo 3.17 -0.05 0.00", "S 4.79 -0.93 1.55", "S 4.79 -0.93 -1.55", "S -3.13 1.81 1.54", "S -3.13 1.81 -1.54", "S 1.66 -0.96 1.57", "S 1.66 -0.96 -1.57", "Mo -1.54 2.77 0.00", "S 0.00 1.92 1.57", "S 0.00 1.92 -1.57", "Mo 1.54 2.77 0.00", "S 3.13 1.81 1.55", "S 3.13 1.81 -1.55", "S 1.59 4.61 1.55", "S 1.59 4.61 -1.55", "Mo -1.63 -2.72 0.00", "S 0.00 -3.61 1.55", "S 0.00 -3.61 -1.55", "Mo 1.63 -2.72 0.00", "S 3.20 -3.68 1.55", "S 3.20 -3.68 -1.55", "Mo -3.17 -0.05 0.00", "S -1.66 -0.96 1.57", "S -1.66 -0.96 -1.57"], "landing_from_above": ["Sr -0.05 0.03 3.40", "Mo 3.20 -0.03 0.07", "S 4.84 -0.94 1.58", "S 4.75 -0.92 -1.53", "S -3.12 1.80 1.51", "S -3.10 1.79 -1.55", "S 1.82 -1.05 1.76", "S 1.53 -0.88 -1.31", "Mo -1.53 2.84 -0.01", "S 0.00 2.10 1.65", "S 0.00 1.90 -1.45", "Mo 1.60 2.82 0.04", "S 3.17 1.85 1.59", "S 3.13 1.80 -1.51", "S 1.61 4.68 1.55", "S 1.60 4.61 -1.56", "Mo -1.64 -2.80 0.03", "S -0.01 -3.67 1.59", "S 0.01 -3.61 -1.51", "Mo 1.63 -2.76 0.07", "S 3.24 -3.72 1.58", "S 3.18 -3.66 -1.53", "Mo -3.23 -0.09 -0.01", "S -1.81 -1.05 1.65", "S -1.65 -0.95 -1.46"], "top_of_the_path": ["Sr 0.06 0.04 2.24", "Mo 3.29 -0.02 0.29", "S 5.01 -0.98 1.61", "S 4.69 -0.89 -1.47", "S -3.19 1.78 1.59", "S -3.04 1.80 -1.47", "S 2.28 -1.33 2.08", "S 1.45 -0.86 -0.92", "Mo -1.57 2.91 0.18", "S -0.02 2.64 2.07", "S -0.02 1.68 -0.92", "Mo 1.63 2.86 0.29", "S 3.27 1.89 1.76", "S 3.05 1.76 -1.33", "S 1.66 4.83 1.61", "S 1.57 4.51 -1.47", "Mo -1.72 -2.81 0.01", "S -0.06 -3.66 1.59", "S 0.04 -3.54 -1.47", "Mo 1.73 -2.81 0.18", "S 3.35 -3.84 1.58", "S 3.18 -3.63 -1.53", "Mo -3.30 -0.08 0.01", "S -2.16 -1.25 1.74", "S -1.74 -1.00 -1.49"]}, "run_times": ["relaxation with r²SCAN+rVV10 in our DFT code (3 atoms): 6 s on 8 vCPUs (AMD EPYC).", "starting structures, relaxed by the learned potential PET-MAD-S 1.6 (80 atoms): 63 s on 4 vCPUs (AMD EPYC).", "r²SCAN+rVV10 relaxations in our DFT code, with searches for lower electronic states, 26 runs (80 to 81 atoms): 99 to 829 s each on 16 vCPUs (AMD EPYC).", "a search for resting places and paths, by the learned potential PET-MAD-S 1.6 (81 atoms): 572 s on 8 vCPUs (Intel Xeon).", "r²SCAN+rVV10 climbing elastic band in our DFT code, with a search for lower electronic states at its top (81 atoms): 1,644 s on 16 vCPUs (AMD EPYC).", "single points in our DFT code, with searches for lower electronic states, by r²SCAN+rVV10, rev-vdW-DF2, RPBE, 5 runs (1 to 81 atoms): 79 to 1,136 s each on 16 vCPUs (AMD EPYC, AMD EPYC 9755, Intel Xeon).", "HSE06+rVV10 single point in our DFT code, started from r²SCAN+rVV10's, with searches for lower electronic states, 4 runs (1 to 81 atoms): 13 to 67 s each on one H200.", "single points in our DFT code, with searches for lower electronic states, by r²SCAN+rVV10 (80 atoms): 273 s on 16 vCPUs (AMD EPYC).", "r²SCAN+rVV10 relaxation of the solid metal in our DFT code (1 atoms): 110 s on 8 vCPUs (AMD EPYC)."]}